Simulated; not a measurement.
{"property": "capture of carriers at a defect's level", "host": "α-Al₂O₃", "formula": "Al2O3", "space_group": "R-3c", "defect": "C on a site of Al next to Zr on a site of Al", "symbol": "C_Al–Zr_Al", "level": "(-1/-2)", "method": "Every value is calculated by DFT, and not measured, in our plane-wave PAW DFT code. Each is under its method's name: the screened hybrid HSE06; DD-r²SCAN, which is r²SCAN with a share of 1/ε∞ = 0.322 of unscreened exact exchange; the middle-range hybrid HISS; or plain r²SCAN, whose gap is too narrow. The cell has 190 sites, on r²SCAN's lattice, with one mean-value k-point and smooth cutoffs centred on 510 eV (HSE06 and HISS) and 540 eV (DD-r²SCAN and r²SCAN). Each charge's start came from a search of many sites, shapes and spins in r²SCAN and HSE06, on an earlier build. HSE06 relaxed those starts. To find two states that a downhill path joins, one charge's structure is then given the other charge and relaxed. Each method relaxed both states at those spins, and followed each along the line through the minima, with closed shells kept unpolarised. Lower electronic states were searched for at both minima's structures, and not at the other points. The points take a looser SCF tolerance than the default, which moved a test's energy by under 0.2 meV. Where the carrier leaves its orbital on the defect, the difference of the two curves is extended as a straight line. Levels have Kumagai and Oba's correction (Phys. Rev. B 89, 195205), and count from that method's own band edges. The ions beyond the cell are added, as a second vibration that a point charge displaces, to the relaxation energies, Huang–Rhys factors, light, barriers and cross-sections. Cross-sections follow Alkauskas, Yan and Van de Walle (Phys. Rev. B 90, 075202), on each method's anharmonic curves. All take HSE06's electron–phonon coupling with the bands within 26 meV of the edge, uncorrected for the cell's charge, and a point charge's Sommerfeld factor at HSE06's harmonic mean mass. That analysis is by our own code. There is no spin–orbit coupling, dispersion term, vibrational entropy or narrowing of the gap by vibrations.", "lab_check": {"result": "This kind missed most of the marks that were set before it was compared with measurements. Only its levels passed. The figures are HSE06's, mostly for Si, Ge and GaN, and no gate oxide or silicon nitride was checked.", "levels": "Passed in HSE06 and DD-r²SCAN, and missed in the other two. 55 of 57 were found, and missed by 0.13 eV on average (10% of the gap), and by up to 0.67. DD-r²SCAN's missed by 0.13, HISS's by 0.18 and r²SCAN's by 0.28. Differences within a host missed by 0.14 eV, which is 90% of their mean size, though those over 0.2 eV had the right sign in 93% of pairs. The only three in oxides (Ga₂O₃ and ZnO) were all about 0.4 eV too shallow (34 to 71% of their depth). HSE06's gaps of GaN and AlN are 8% too narrow, and the other hybrids' 5 to 16% too wide. Oxides' gaps may be further off.", "relaxation_energies": "Missed. 20 were too large by 0.17 eV on average (53% of the measured mean), as an offset and not a factor, and the other hybrids' were larger still. In GaN about 0.07 eV of that comes from how the measured ones are defined. Changes within a host were good to 28%, and those over 0.1 eV had the right sign in 96% of pairs. Ten phonon energies were 37% too low, largely as they leave out the ions beyond the cell.", "light": "Missed. All 16 energies were too low, by 0.45 eV on average (17%; DD-r²SCAN's missed by 12% and HISS's by 11%) and by up to 1.3 in ZnO, though changes over 0.2 eV within a host all had the right sign. Ten widths in GaN were within 11% on average, but their order was unreliable.", "cross_sections": "Missed badly. 30 of 44 got a value. The 16 that release under three times their relaxation energy were off by a median factor of 10, and by up to 10⁵. The other 14 were off by a median factor of about 6,000, and by up to 10¹⁰ or more, nearly all too low, as were all 7 at attractive centres.", "barriers": "Missed. The cross-sections' own had a value for only 11, which missed by 0.02 eV on average, or as much as their size. Of the 16 classical barriers on the curves, 8 were under 0.1 eV, and the rest were 0.12 to 2.3 eV. So a high barrier or a small cross-section here doesn't show that the real capture is slow."}, "known_error": "A random sample, of 69 levels of 25 defects, was repeated in HSE06 in a cell about twice as large, at one k-point. In gaps over 2 eV the levels moved by 0.3% of the gap on average, the relaxation energies by 1.5% of their mean and the barriers by 5% of theirs. In narrower gaps those were 1.3%, 7% and 27%, the last mostly in a few cases. Cross-sections typically moved under twofold, but at worst by over 10⁵ (in Ge). By the later, fuller set of those repeats, about one in nine distances between the minima, and one in seven Huang–Rhys factors, moved by 10% or more. Searching 26 crossings in all coordinates changed their barriers by about 20% of their mean, and lowered 5 by over 0.1 eV. In a small cell, VASP's HSE06 repeated 172 sums of the two relaxation energies to 0.3% of their mean in the wider gaps, and to 0.5% in the narrower. In one more it ended in another electronic state, and was 55% higher. A barrier that rests on an extended curve is rough. Searching 61 defects again, with three times the random moves, found a lower state at 7 of their 183 stable charges (4%).", "definitions": "Q is the mass-weighted distance along the straight line from the higher charge's minimum (x = 0) to the lower's (x = 1). A charge's relaxation energy is its energy at the other's structure above its own minimum. Its phonon energy is from the cell's curvature along Q about that minimum, and its Huang–Rhys factor counts the phonons in its relaxation. A barrier on the curves is the least classical energy at which the two states meet, with the carrier at its band's edge. Tunnelling or a crossing off the line can make a real activation energy far lower, and a repulsive centre's field adds to it. Marcus's is (released − λ)²/4λ, for the mean relaxation energy λ, where the two are within twofold. A capture is inverted if it releases more than the final charge's relaxation energy. Light's energies are vertical ones, between the level and that band's edge. They're given where they lie in the gap and both charges keep the carrier on the defect, and don't show that it glows. A width is at half height, for a Gaussian. It takes one vibration along the line for all those in the cell, and so is narrower than they would give wherever soft and stiff ones both take part. A cross-section is for direct capture by many phonons alone, into one final structure, and is the coefficient over √(3kT/m), with the density-of-states mass. It leaves out capture through excited or hydrogen-like states, other vibrations, Auger capture and light, so a real one can be far larger. The carrier is taken to be in its band, though many oxides trap holes by themselves. A host's atom between the sites, with an empty site beside it, has sometimes just swung aside by about 1 Å, with its bonds whole. A small v is a vacancy.", "notes_with_values_in_HSE06_unless_they_name_another_method": ["Some of these results are doubtful; see the notes after them."], "band_gap_eV": {"HSE06": 8.11, "DD-r²SCAN": 10.15, "HISS": 9.45, "r²SCAN": 7.15}, "level_above_valence_band_eV": {"HSE06": 4.62, "DD-r²SCAN": 5.72, "HISS": 5.23, "r²SCAN": 3.89}, "distance_between_the_minima_u½Å": {"HSE06": 1.85, "DD-r²SCAN": 1.93, "HISS": 1.91, "r²SCAN": 1.74}, "longest_move_of_an_atom_Å": {"HSE06": 0.15, "DD-r²SCAN": 0.16, "HISS": 0.15, "r²SCAN": 0.14}, "part_of_each_relaxation_energy_from_ions_beyond_the_cell_eV": 0.39, "states": [{"charge": -1, "net_spin_μB": 1, "structure_in_HSE06": "One O lies 0.70 Å from a 6-fold site of Al, with 1 C at 1.16 Å, 6 O at 2.28 to 2.90 Å, 1 Zr at 2.32 Å and 2 Al at 2.87 to 2.89 Å. One Zr lies on a 6-fold site of Al, with 6 O at 1.89 to 2.32 Å and 1 C at 2.32 Å. One C lies 0.30 Å from a 4-fold site of O, with 1 O at 1.16 Å, 2 Al at 1.95 to 2.14 Å and 1 Zr at 2.32 Å.", "relaxation_energy_eV": {"HSE06": 1.39, "DD-r²SCAN": 1.51, "HISS": 1.52, "r²SCAN": 1.27}, "phonon_energy_meV": {"HSE06": 48, "DD-r²SCAN": 48, "HISS": 49, "r²SCAN": 48}, "Huang_Rhys_factor": {"HSE06": 24.0, "DD-r²SCAN": 27.0, "HISS": 27.0, "r²SCAN": 22.0}}, {"charge": -2, "net_spin_μB": 0, "structure_in_HSE06": "One O lies 0.75 Å from a 6-fold site of Al, with 1 C at 1.22 Å, 1 Zr at 2.09 Å, 6 O at 2.35 to 2.94 Å and 4 Al at 2.85 to 2.98 Å. One Zr lies on a 6-fold site of Al, with 6 O at 1.93 to 2.31 Å and 1 C at 2.16 Å. One C lies on a 4-fold site of O, with 1 O at 1.22 Å, 2 Al at 1.89 to 2.07 Å and 1 Zr at 2.16 Å. Only an atom's twelve nearest neighbours are counted, and others may be as near as the last.", "relaxation_energy_eV": {"HSE06": 1.48, "DD-r²SCAN": 1.59, "HISS": 1.6, "r²SCAN": 1.37}, "phonon_energy_meV": {"HSE06": 54, "DD-r²SCAN": 55, "HISS": 55, "r²SCAN": 55}, "Huang_Rhys_factor": {"HSE06": 24.0, "DD-r²SCAN": 25.0, "HISS": 25.0, "r²SCAN": 21.0}}], "electron_capture": {"reaction": "C_Al–Zr_Al(-1) + e⁻ → C_Al–Zr_Al(-2)", "centre": "repulsive", "energy_released_eV": {"HSE06": 3.49, "DD-r²SCAN": 4.43, "HISS": 4.21, "r²SCAN": 3.26}, "Marcus's_barrier_eV": {"HSE06": 0.74, "DD-r²SCAN": 1.34, "HISS": 1.13, "r²SCAN": 0.72}, "emitted_light_eV": {"HSE06": 2.01, "DD-r²SCAN": 2.84, "HISS": 2.61, "r²SCAN": 1.9}, "its_width_at_0_K_eV": {"HSE06": 0.73, "DD-r²SCAN": 0.75, "HISS": 0.76, "r²SCAN": 0.71}, "absorbed_light_that_frees_the_carrier_eV": {"HSE06": 4.88, "DD-r²SCAN": 5.94, "HISS": 5.73, "r²SCAN": 4.53}, "direct_multiphonon_cross_section_at_300_K_cm²": {"HSE06": "under 1e-24", "DD-r²SCAN": "under 1e-24", "HISS": "under 1e-24", "r²SCAN": "under 1e-24"}, "in_HSE06": {"coupling_eV_per_u½Å": 0.0012, "coupling_taken_at": "C_Al–Zr_Al(-2)", "Sommerfeld_factor_at_300_K": 0.011}}, "hole_capture": {"reaction": "C_Al–Zr_Al(-2) + h⁺ → C_Al–Zr_Al(-1)", "centre": "attractive", "energy_released_eV": {"HSE06": 4.62, "DD-r²SCAN": 5.72, "HISS": 5.23, "r²SCAN": 3.89}, "barrier_rests_on_an_extended_curve_in": "HSE06", "barrier_on_the_curves_eV": {"HSE06": "over 2.5", "DD-r²SCAN": "over 2.5", "HISS": "over 2.5"}, "Marcus's_barrier_eV": {"HSE06": 1.78, "DD-r²SCAN": "over 2.5", "HISS": 2.16, "r²SCAN": 1.25}, "emitted_light_eV": {"HSE06": 3.24, "DD-r²SCAN": 4.21, "HISS": 3.71, "r²SCAN": 2.62}, "its_width_at_0_K_eV": {"HSE06": 0.71, "DD-r²SCAN": 0.73, "HISS": 0.74, "r²SCAN": 0.68}, "absorbed_light_that_frees_the_carrier_eV": {"HSE06": 6.1, "DD-r²SCAN": 7.31, "HISS": 6.83, "r²SCAN": 5.25}, "doubts_on_the_cross_section": "In HSE06 the capture releases over three times its relaxation energy, where one vibration gives far too little, and other routes usually take over. An attractive centre often captures much faster through its hydrogen-like states.", "direct_multiphonon_cross_section_at_300_K_cm²": {"HSE06": "under 1e-24", "DD-r²SCAN": "under 1e-24", "HISS": "under 1e-24", "r²SCAN": 3.3e-24}, "in_HSE06": {"coupling_eV_per_u½Å": 0.013, "coupling_taken_at": "C_Al–Zr_Al(-1)", "Sommerfeld_factor_at_300_K": 31.0}}, "agreement_between_methods": {"the_level_lies": {"in the gap's upper half": "HSE06, DD-r²SCAN, HISS and r²SCAN"}, "the_lower_barrier_on_the_curves_is": {"the electron's": "HSE06, DD-r²SCAN, HISS and r²SCAN"}, "the_electron's_capture_is": {"inverted": "HSE06, DD-r²SCAN, HISS and r²SCAN"}, "the_hole's_capture_is": {"inverted": "HSE06, DD-r²SCAN, HISS and r²SCAN"}, "range_of_λ_among_the_hybrids_as_percent_of_its_mean": 8}, "atoms_in_HSE06": {"orbital_that_takes_the_carrier": "By Löwdin's projections at x = 0.5 and one k-point, which can make like atoms differ, it has 31% on C1 (mostly p), 24% on O1 (mostly p) and 17% on Zr1 (mostly d), and 0% on the half of the atoms that is furthest from the defect.", "bonds_and_near_distances_that_change_most_Å_from_-1_to_-2": ["O1–Zr1 2.318 → 2.086", "Zr1–C1 2.320 → 2.161", "O3–Zr1 1.994 → 2.100", "Al2–C1 2.142 → 2.067", "Al1–C1 1.952 → 1.887", "O4–Zr1 2.016 → 2.073"], "columns": "atom | place at x = 0, in Å from the defect's middle | move to x = 1, in Å | moments at x = 0 and 1, in μB | Bader charges likewise", "nearest_atoms": ["O1 | 0.09 -0.94 0.10 | -0.05 0.09 -0.08 | 0.29 0.00 | -1.07 -1.12", "Zr1 | 0.42 1.13 -0.88 | 0.01 -0.09 0.12 | 0.09 0.00 | 2.63 2.51", "C1 | -0.50 -0.20 0.78 | -0.05 0.09 0.00 | 0.30 0.00 | 0.24 -0.20", "O2 | 1.21 -0.25 -1.89 | 0.01 0.01 -0.08 | 0.03 0.00 | -1.49 -1.55", "Al1 | -2.29 -0.15 1.55 | 0.02 -0.04 0.00 | 0.07 0.00 | 2.56 2.55", "O3 | 1.31 2.75 -1.64 | 0.02 -0.02 0.00 | 0.00 0.00 | -1.59 -1.65", "O4 | -1.47 1.34 -1.57 | 0.02 0.01 -0.01 | 0.00 0.00 | -1.60 -1.63", "O5 | 1.84 1.31 0.62 | 0.06 0.03 0.01 | 0.02 0.00 | -1.62 -1.62", "Al2 | 0.28 1.37 2.02 | -0.04 0.01 -0.03 | 0.05 0.00 | 2.56 2.56", "O6 | -0.46 2.56 0.65 | 0.00 0.07 0.00 | 0.03 0.00 | -1.67 -1.69", "O7 | 2.21 -1.61 0.61 | -0.02 0.01 -0.01 | 0.00 0.00 | -1.68 -1.68", "O8 | -0.77 -3.04 0.61 | 0.00 0.00 0.01 | 0.01 0.00 | -1.69 -1.70", "O9 | -1.25 -1.49 -1.79 | -0.02 -0.02 -0.04 | 0.00 0.00 | -1.69 -1.69"]}, "curves_in_HSE06": {"columns": "x | Q in u½Å | the cell's energy in eV above its own minimum, of C_Al–Zr_Al(-1) | of C_Al–Zr_Al(-2). Brackets mark a point that the curve leaves out, as one charge's electrons are changing their state there or before it, and a dash one that wasn't obtained.", "points": ["-1.73 | -3.19 | 2.600 | 6.632", "-1.26 | -2.33 | 1.396 | 4.785", "-0.81 | -1.51 | 0.593 | 3.245", "-0.38 | -0.71 | 0.134 | 1.983", "0.00 | 0.00 | 0.000 | 1.083", "0.25 | 0.46 | 0.059 | 0.627", "0.50 | 0.93 | 0.240 | 0.287", "0.75 | 1.39 | 0.548 | 0.074", "1.00 | 1.85 | 0.992 | 0.000", "1.35 | 2.49 | 1.841 | 0.152", "1.68 | 3.12 | 2.940 | 0.614", "2.02 | 3.73 | 4.303 | 1.415", "2.36 | 4.36 | (5.960) | 2.616"]}, "host_crystal": {"primitive_cell_Å": ["-4.7596 0.0000 0.0000", "2.3798 -4.1219 0.0000", "-2.3798 1.3740 4.3321"], "supercell_matrix": [[-2, -3, -1], [0, 2, -1], [3, 0, -1]], "nearest_image_Å": 12.7, "means_over_directions_in_r²SCAN": {"optical_permittivity": 3.1, "static_permittivity": 10.1, "mean_longitudinal_optical_phonon_meV": 108}, "masses_of_one_band_and_valley_in_HSE06": {"electron": {"density_of_states": 0.38, "harmonic_mean": 0.38}, "hole": {"density_of_states": 2.1, "harmonic_mean": 0.9}}}, "notes_on_the_results": {"notes_with_values_in_HSE06_unless_they_name_another_method": ["This C_Al–Zr_Al(-1) lies 0.78 eV above the lowest that was found at that charge, and so is metastable. The level between the two charges' lowest states is at 5.40 eV from the valence band's edge.", "In C_Al–Zr_Al(-1) an atom has taken another's site.", "The search for starts, in HSE06 or r²SCAN, met a state a little under its own lowest C_Al–Zr_Al(-2), at this charge or another, in which the host had rearranged further or another defect had formed. That state wasn't taken as a start.", "At the other charge's structure C_Al–Zr_Al(-2) has a lower electronic state than the one whose values are given: by 0.10 eV in DD-r²SCAN (net spin 0 μB), 0.05 eV in HISS (net spin 0 μB) and 0.05 eV in r²SCAN (net spin 0 μB)."]}, "run_times": ["HSE06 relaxation and search for lower electronic states in our DFT code, 4 runs (190 atoms): 24 to 30 s each on one H100.", "HSE06 in our DFT code: both charges' relaxations, the points of both curves, and the searches for lower electronic states (190 atoms): 171 s on one H100.", "HSE06 relaxation of the perfect supercell, and band edges in the primitive cell, in our DFT code (190 atoms): 22 s on one H200.", "HSE06 electron–phonon couplings with the band edges in our DFT code (190 atoms): 112 s on one H100.", "DD-r²SCAN in our DFT code: both charges' relaxations, the points of both curves, and the searches for lower electronic states (190 atoms): 278 s on one H100.", "DD-r²SCAN relaxation of the perfect supercell, and band edges in the primitive cell, in our DFT code (190 atoms): 14 s on one H200.", "HISS in our DFT code: both charges' relaxations, the points of both curves, and the searches for lower electronic states (190 atoms): 237 s on one H100.", "HISS relaxation of the perfect supercell, and band edges in the primitive cell, in our DFT code (190 atoms): 28 s on one H200.", "r²SCAN in our DFT code: both charges' relaxations, the points of both curves, and the searches for lower electronic states (190 atoms): 1,003 s on 32 vCPUs (Intel Xeon Platinum 8488C).", "r²SCAN relaxation of the perfect supercell, and band edges in the primitive cell, in our DFT code (190 atoms): 12 s on 32 vCPUs (AMD EPYC)."]}